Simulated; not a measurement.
{"material": "β-Al₁.₂₅Ga₀.₇₅O₃/β-Al₁.₂₅In₀.₂₅Ga₀.₅O₃ on β-Ga₂O₃(010)", "family": "junctions of β-Ga₂O₃'s alloys", "design": {"substrate": "beta-Ga2O3", "face": "010", "first": "beta-Al1.25Ga0.75O3", "second": "beta-Al1.25In0.25Ga0.5O3"}, "junction": "β-Al₁.₂₅Ga₀.₇₅O₃/β-Al₁.₂₅In₀.₂₅Ga₀.₅O₃ on β-Ga₂O₃(010)", "structure": "β-gallia", "substrate": "β-Ga₂O₃", "face": "(010)", "method": {"program": "dft", "version": "0.2.0 for most permittivities and relaxations of superlattices", "settings": "PAW at 520 eV. Each layer is relaxed in r²SCAN as a strained bulk crystal. Its band edges are those of a dielectric-dependent hybrid, which is PBE0 with its share of exact exchange set once to the inverse of the layer's electronic permittivity in r²SCAN. r²SCAN adds the shifts from a finer k-mesh and from spin–orbit coupling. The potentials at the atoms of an r²SCAN superlattice line up the two layers, whose middles are held while the interfaces relax, and the barriers are the mean of its two interfaces'."}, "check_against_measurements": {"summary": "The barrier for electrons was compared with 10 measured junctions of β-(Al,Ga)₂O₃ on β-Ga₂O₃ (Bhuiyan et al., 2020, 2021 and 2023; Wakabayashi et al., 2018), each a valence offset from photoemission plus measured gaps, with up to 52% Al, which was rounded to eighths. Its mean error was 0.07 eV in a value and 0.12 eV in a change between two junctions, but nine of the ten come from one laboratory and are uncertain by 0.15 to 0.2 eV, and four are on (100), which isn't offered here since its calculated value depends by up to 0.2 eV on where the alloy's cell is cut. The barrier for holes, on which the type of alignment rests, failed its check, and the face's effect, alloys with In or more Al, other substrates and the gaps are unchecked.", "properties": {"barrier for electrons": {"bar": "met", "least_change_taken_as_resolved": "0.2 eV"}}, "failed": {"barrier for holes": "an error in a change of 0.133 eV, against a bar of 0.06 and 0.125 for predicting no change"}}, "warnings": "An alloy is one small ordered cell, the interfaces are undoped, and the atoms don't vibrate. Whether a layer could be grown, or would relax its strain, separate or take another structure, is untested.", "definitions": "The barrier for electrons is the second layer's conduction edge less the first's, and that for holes is the first's valence edge less the second's. Of the four methods, the last is the result, and the only one that the check against measurements speaks of. The substrate only sets the lattice in the plane. Strain is positive under tension, against a lattice that in an alloy is interpolated linearly between calculated ones.", "barriers_from_the_first_layer_into_the_second_eV": {"r²SCAN": {"electrons": -0.472, "holes": 0.115}, "HSE06": {"electrons": -0.496, "holes": 0.099}, "dielectric-dependent hybrid": {"electrons": -0.521, "holes": 0.072}, "that hybrid with spin–orbit coupling": {"electrons": -0.52, "holes": 0.072}}, "calculated_alignment": "between straddling and staggered, as one barrier is under 0.1 eV", "layers": [{"material": "β-Al₁.₂₅Ga₀.₇₅O₃", "is_an_ordered_model_of_an_alloy": true, "strains_along_the_cell_vectors_in_the_plane_percent": [2.09, 2.33], "principal_strains_in_the_plane_percent": [2.06, 2.43], "strain_along_the_growth_percent": -1.56, "mean_bonds_A": {"Al–O": 1.946, "Al–O in tetrahedra": 1.797, "Ga–O in tetrahedra": 1.852}, "electronic_permittivity_r2scan": 3.28, "share_of_exact_exchange": 0.305, "orbitals_of_the_edges_r2scan": {"valence": {"O 2p": 0.98, "Al 3p": 0.006, "Ga 4p": 0.006}, "conduction": {"O 2s": 0.295, "O 2p": 0.07, "Al 3s": 0.232, "Al 3p": 0.006, "Ga 4s": 0.376, "Ga 4p": 0.022}}, "gap_eV": {"r²SCAN": 3.914, "HSE06": 5.047, "dielectric-dependent hybrid": 6.367, "that hybrid with spin–orbit coupling": 6.367}, "structure_before_relaxing_A": {"symbols": ["O", "O", "O", "O", "O", "O", "O", "O", "O", "O", "O", "O", "Al", "Al", "Al", "Al", "Al", "Ga", "Ga", "Ga"], "cell": [[5.809, 0.0, 0.0], [-2.925066, 11.899769, 0.0], [0.0, 0.0, 2.918885]], "positions": [[0.156354, 1.963462, 0.0], [2.764431, 2.05866, 0.0], [0.04208, 5.902285, 0.0], [2.841854, 5.997484, 0.0], [0.119503, 9.841109, 0.0], [2.72758, 9.936307, 0.0], [4.304387, 0.047599, 1.459442], [1.582036, 3.891225, 1.459442], [4.190113, 3.986423, 1.459442], [-1.306179, 7.913346, 1.459442], [1.301898, 8.008545, 1.459442], [-1.420453, 11.85217, 1.459442], [2.990452, 4.045922, 0.0], [-0.106518, 7.853848, 0.0], [1.356015, 1.903963, 1.459442], [1.527919, 9.995806, 1.459442], [4.354899, 1.070979, 0.0], [-1.470965, 10.82879, 0.0], [-0.008432, 4.878905, 1.459442], [2.892366, 7.020864, 1.459442]]}, "structure_after_relaxing_A": {"symbols": ["O", "O", "O", "O", "O", "O", "O", "O", "O", "O", "O", "O", "Al", "Al", "Al", "Al", "Al", "Ga", "Ga", "Ga"], "cell": [[5.809, 0.0, 0.0], [-2.925066, 11.899769, 0.0], [0.0, 0.0, 2.911936]], "positions": [[0.163925, 1.878439, 0.0], [2.797499, 2.056325, 0.0], [0.053176, 5.965688, 0.0], [2.836162, 5.921722, 0.0], [0.130848, 9.830662, 0.0], [2.664833, 9.999186, 0.0], [4.303023, 0.070143, 1.455968], [1.584389, 3.829642, 1.455968], [4.149592, 4.006646, 1.455968], [-1.25969, 7.895209, 1.455968], [1.298085, 8.052184, 1.455968], [-1.403967, 11.906521, 1.455968], [2.960225, 4.025649, 0.0], [-0.058758, 7.851049, 0.0], [1.377301, 1.873881, 1.455968], [1.480697, 10.052212, 1.455968], [4.361417, 1.082642, 0.0], [-1.487827, 10.809181, 0.0], [-0.015688, 4.853231, 1.455968], [2.904098, 7.037479, 1.455968]]}}, {"material": "β-Al₁.₂₅In₀.₂₅Ga₀.₅O₃", "is_an_ordered_model_of_an_alloy": true, "strains_along_the_cell_vectors_in_the_plane_percent": [1.15, 0.8], "principal_strains_in_the_plane_percent": [0.55, 1.26], "strain_along_the_growth_percent": -0.57, "mean_bonds_A": {"In–O": 2.133, "Al–O": 1.956, "Al–O in tetrahedra": 1.788, "Ga–O in tetrahedra": 1.842}, "electronic_permittivity_r2scan": 3.31, "share_of_exact_exchange": 0.302, "orbitals_of_the_edges_r2scan": {"valence": {"O 2p": 0.978, "Al 3p": 0.013}, "conduction": {"O 2s": 0.274, "O 2p": 0.115, "In 5s": 0.183, "In 5p": 0.007, "Al 3s": 0.153, "Al 3p": 0.016, "Ga 4s": 0.248}}, "gap_eV": {"r²SCAN": 3.557, "HSE06": 4.651, "dielectric-dependent hybrid": 5.918, "that hybrid with spin–orbit coupling": 5.919}, "structure_before_relaxing_A": {"symbols": ["O", "O", "O", "O", "O", "O", "O", "O", "O", "O", "O", "O", "In", "Al", "Al", "Al", "Al", "Al", "Ga", "Ga"], "cell": [[5.809, 0.0, 0.0], [-2.925066, 11.899769, 0.0], [0.0, 0.0, 2.988865]], "positions": [[0.156354, 1.963462, 0.0], [2.764431, 2.05866, 0.0], [0.04208, 5.902285, 0.0], [2.841854, 5.997484, 0.0], [0.119503, 9.841109, 0.0], [2.72758, 9.936307, 0.0], [4.304387, 0.047599, 1.494432], [1.582036, 3.891225, 1.494432], [4.190113, 3.986423, 1.494432], [-1.306179, 7.913346, 1.494432], [1.301898, 8.008545, 1.494432], [-1.420453, 11.85217, 1.494432], [2.990452, 4.045922, 0.0], [-0.106518, 7.853848, 0.0], [1.356015, 1.903963, 1.494432], [1.527919, 9.995806, 1.494432], [4.354899, 1.070979, 0.0], [-1.470965, 10.82879, 0.0], [-0.008432, 4.878905, 1.494432], [2.892366, 7.020864, 1.494432]]}, "structure_after_relaxing_A": {"symbols": ["O", "O", "O", "O", "O", "O", "O", "O", "O", "O", "O", "O", "In", "Al", "Al", "Al", "Al", "Al", "Ga", "Ga"], "cell": [[5.809, 0.0, 0.0], [-2.925066, 11.899769, 0.0], [0.0, 0.0, 2.987773]], "positions": [[0.133352, 1.700759, 0.0], [2.716427, 1.838043, 0.0], [0.10988, 6.065597, -0.0], [2.877985, 6.17653, -0.0], [0.094466, 9.885419, 0.0], [2.68972, 10.014821, 0.0], [4.275379, 0.016334, 1.493887], [1.431247, 3.733743, 1.493887], [4.381359, 3.947038, 1.493887], [-1.205162, 7.995172, 1.493887], [1.296515, 8.153105, 1.493887], [-1.458646, 11.726856, 1.493887], [2.957136, 4.036182, 0.0], [-0.040671, 7.960462, -0.0], [1.29331, 1.702451, 1.493887], [1.490793, 10.069649, 1.493887], [4.317387, 0.966297, 0.0], [-1.501552, 10.782545, 0.0], [0.045787, 4.989192, 1.493887], [2.934628, 7.237497, 1.493887]]}}], "superlattice": {"thicknesses_A": {"β-Al₁.₂₅Ga₀.₇₅O₃": 10.2, "β-Al₁.₂₅In₀.₂₅Ga₀.₅O₃": 10.5}, "atoms_held": [2, 5, 9, 12, 16, 19, 22, 25, 29, 32, 36, 39, 44, 47, 50, 53, 58, 61, 64, 67, 71, 74, 78, 81, 85, 88, 93, 96, 100, 103, 107, 110, 113, 116, 121, 124, 127, 130, 135, 138], "structure_before_relaxing_A": {"symbols": ["O", "O", "O", "O", "O", "O", "O", "O", "O", "O", "O", "O", "O", "O", "O", "O", "O", "O", "O", "O", "O", "O", "O", "O", "O", "O", "O", "O", "O", "O", "O", "O", "O", "O", "O", "O", "O", "O", "O", "O", "O", "O", "Al", "Al", "Al", "Al", "Al", "Al", "Al", "Al", "Al", "Al", "Al", "Al", "Al", "Al", "Al", "Al", "Al", "Al", "Ga", "Ga", "Ga", "Ga", "Ga", "Ga", "Ga", "Ga", "Ga", "Ga", "O", "O", "O", "O", "O", "O", "O", "O", "O", "O", "O", "O", "O", "O", "O", "O", "O", "O", "O", "O", "O", "O", "O", "O", "O", "O", "O", "O", "O", "O", "O", "O", "O", "O", "O", "O", "O", "O", "O", "O", "O", "O", "In", "In", "In", "Al", "Al", "Al", "Al", "Al", "Al", "Al", "Al", "Al", "Al", "Al", "Al", "Al", "Al", "Al", "Al", "Al", "Al", "Ga", "Ga", "Ga", "Ga", "Ga", "Ga", "Ga"], "cell": [[5.809, 0.0, 0.0], [-2.925066, 11.899769, 0.0], [0.0, 0.0, 20.648981]], "positions": [[0.163925, 1.878439, 0.0], [0.163925, 1.878439, 2.911936], [0.163925, 1.878439, 5.823872], [0.163925, 1.878439, 8.735808], [2.797499, 2.056325, 2.911936], [2.797499, 2.056325, 5.823872], [2.797499, 2.056325, 8.735808], [0.053176, 5.965688, 0.0], [0.053176, 5.965688, 2.911936], [0.053176, 5.965688, 5.823872], [0.053176, 5.965688, 8.735808], [2.836162, 5.921722, 2.911936], [2.836162, 5.921722, 5.823872], [2.836162, 5.921722, 8.735808], [0.130848, 9.830662, 0.0], [0.130848, 9.830662, 2.911936], [0.130848, 9.830662, 5.823872], [0.130848, 9.830662, 8.735808], [2.664833, 9.999186, 2.911936], [2.664833, 9.999186, 5.823872], [2.664833, 9.999186, 8.735808], [4.303023, 0.070143, 1.455968], [4.303023, 0.070143, 4.367904], [4.303023, 0.070143, 7.27984], [1.584389, 3.829642, 1.455968], [1.584389, 3.829642, 4.367904], [1.584389, 3.829642, 7.27984], [1.584389, 3.829642, 10.191776], [4.149592, 4.006646, 1.455968], [4.149592, 4.006646, 4.367904], [4.149592, 4.006646, 7.27984], [-1.25969, 7.895209, 1.455968], [-1.25969, 7.895209, 4.367904], [-1.25969, 7.895209, 7.27984], [-1.25969, 7.895209, 10.191776], [1.298085, 8.052184, 1.455968], [1.298085, 8.052184, 4.367904], [1.298085, 8.052184, 7.27984], [1.521099, 0.006752, 1.455968], [1.521099, 0.006752, 4.367904], [1.521099, 0.006752, 7.27984], [1.521099, 0.006752, 10.191776], [2.960225, 4.025649, 0.0], [2.960225, 4.025649, 2.911936], [2.960225, 4.025649, 5.823872], [2.960225, 4.025649, 8.735808], [-0.058758, 7.851049, 2.911936], [-0.058758, 7.851049, 5.823872], [-0.058758, 7.851049, 8.735808], [1.377301, 1.873881, 1.455968], [1.377301, 1.873881, 4.367904], [1.377301, 1.873881, 7.27984], [1.480697, 10.052212, 1.455968], [1.480697, 10.052212, 4.367904], [1.480697, 10.052212, 7.27984], [1.480697, 10.052212, 10.191776], [4.361417, 1.082642, 0.0], [4.361417, 1.082642, 2.911936], [4.361417, 1.082642, 5.823872], [4.361417, 1.082642, 8.735808], [-1.487827, 10.809181, 2.911936], [-1.487827, 10.809181, 5.823872], [-1.487827, 10.809181, 8.735808], [-0.015688, 4.853231, 1.455968], [-0.015688, 4.853231, 4.367904], [-0.015688, 4.853231, 7.27984], [2.904098, 7.037479, 1.455968], [2.904098, 7.037479, 4.367904], [2.904098, 7.037479, 7.27984], [2.904098, 7.037479, 10.191776], [0.133352, 1.700759, 11.685662], [0.133352, 1.700759, 14.673435], [0.133352, 1.700759, 17.661208], [2.716427, 1.838043, 11.685662], [2.716427, 1.838043, 14.673435], [2.716427, 1.838043, 17.661208], [2.716427, 1.838043, -0.0], [0.10988, 6.065597, 11.685662], [0.10988, 6.065597, 14.673435], [0.10988, 6.065597, 17.661208], [2.877985, 6.17653, 11.685662], [2.877985, 6.17653, 14.673435], [2.877985, 6.17653, 17.661208], [2.877985, 6.17653, -0.0], [0.094466, 9.885419, 11.685662], [0.094466, 9.885419, 14.673435], [0.094466, 9.885419, 17.661208], [2.68972, 10.014821, 11.685662], [2.68972, 10.014821, 14.673435], [2.68972, 10.014821, 17.661208], [2.68972, 10.014821, -0.0], [4.275379, 0.016334, 10.191776], [4.275379, 0.016334, 13.179549], [4.275379, 0.016334, 16.167322], [4.275379, 0.016334, 19.155095], [1.431247, 3.733743, 13.179549], [1.431247, 3.733743, 16.167322], [1.431247, 3.733743, 19.155095], [4.381359, 3.947038, 10.191776], [4.381359, 3.947038, 13.179549], [4.381359, 3.947038, 16.167322], [4.381359, 3.947038, 19.155095], [-1.205162, 7.995172, 13.179549], [-1.205162, 7.995172, 16.167322], [-1.205162, 7.995172, 19.155095], [1.296515, 8.153105, 10.191776], [1.296515, 8.153105, 13.179549], [1.296515, 8.153105, 16.167322], [1.296515, 8.153105, 19.155095], [-1.458646, 11.726856, 13.179549], [-1.458646, 11.726856, 16.167322], [-1.458646, 11.726856, 19.155095], [2.957136, 4.036182, 11.685662], [2.957136, 4.036182, 14.673435], [2.957136, 4.036182, 17.661208], [-0.040671, 7.960462, 11.685662], [-0.040671, 7.960462, 14.673435], [-0.040671, 7.960462, 17.661208], [-0.040671, 7.960462, -0.0], [1.29331, 1.702451, 10.191776], [1.29331, 1.702451, 13.179549], [1.29331, 1.702451, 16.167322], [1.29331, 1.702451, 19.155095], [1.490793, 10.069649, 13.179549], [1.490793, 10.069649, 16.167322], [1.490793, 10.069649, 19.155095], [4.317387, 0.966297, 11.685662], [4.317387, 0.966297, 14.673435], [4.317387, 0.966297, 17.661208], [-1.501552, 10.782545, 11.685662], [-1.501552, 10.782545, 14.673435], [-1.501552, 10.782545, 17.661208], [-1.501552, 10.782545, -0.0], [0.045787, 4.989192, 10.191776], [0.045787, 4.989192, 13.179549], [0.045787, 4.989192, 16.167322], [0.045787, 4.989192, 19.155095], [2.934628, 7.237497, 13.179549], [2.934628, 7.237497, 16.167322], [2.934628, 7.237497, 19.155095]]}, "structure_after_relaxing_A": {"symbols": ["O", "O", "O", "O", "O", "O", "O", "O", "O", "O", "O", "O", "O", "O", "O", "O", "O", "O", "O", "O", "O", "O", "O", "O", "O", "O", "O", "O", "O", "O", "O", "O", "O", "O", "O", "O", "O", "O", "O", "O", "O", "O", "Al", "Al", "Al", "Al", "Al", "Al", "Al", "Al", "Al", "Al", "Al", "Al", "Al", "Al", "Al", "Al", "Al", "Al", "Ga", "Ga", "Ga", "Ga", "Ga", "Ga", "Ga", "Ga", "Ga", "Ga", "O", "O", "O", "O", "O", "O", "O", "O", "O", "O", "O", "O", "O", "O", "O", "O", "O", "O", "O", "O", "O", "O", "O", "O", "O", "O", "O", "O", "O", "O", "O", "O", "O", "O", "O", "O", "O", "O", "O", "O", "O", "O", "In", "In", "In", "Al", "Al", "Al", "Al", "Al", "Al", "Al", "Al", "Al", "Al", "Al", "Al", "Al", "Al", "Al", "Al", "Al", "Al", "Ga", "Ga", "Ga", "Ga", "Ga", "Ga", "Ga"], "cell": [[5.809, 0.0, 0.0], [-2.925066, 11.899769, 0.0], [0.0, 0.0, 20.648981]], "positions": [[0.165086, 1.794878, -0.030743], [0.173266, 1.850432, 2.89227], [0.163925, 1.878439, 5.823872], [0.168528, 1.799056, 8.746764], [2.794972, 2.044795, 2.89982], [2.797499, 2.056325, 5.823872], [2.792533, 2.023478, 8.735318], [0.069707, 6.020427, -0.000771], [0.051833, 5.970468, 2.908399], [0.053176, 5.965688, 5.823872], [0.076041, 6.017026, 8.721192], [2.825882, 5.928057, 2.902003], [2.836162, 5.921722, 5.823872], [2.838016, 5.944549, 8.770906], [0.08327, 9.863502, -0.01115], [0.12822, 9.830953, 2.9108], [0.130848, 9.830662, 5.823872], [0.130794, 9.836866, 8.730918], [2.662018, 10.009999, 2.903334], [2.664833, 9.999186, 5.823872], [2.657622, 9.988562, 8.751378], [4.290891, 0.062959, 1.446243], [4.303023, 0.070143, 4.367904], [4.300882, 0.062604, 7.275249], [1.575024, 3.823818, 1.450911], [1.584389, 3.829642, 4.367904], [1.581899, 3.82796, 7.273076], [1.515526, 3.781232, 10.07476], [4.142691, 4.020651, 1.480126], [4.149592, 4.006646, 4.367904], [4.151229, 4.016112, 7.247925], [-1.269002, 7.903064, 1.447078], [-1.25969, 7.895209, 4.367904], [-1.265119, 7.901971, 7.278957], [-1.237397, 7.943691, 10.201741], [1.300102, 8.076276, 1.43213], [1.298085, 8.052184, 4.367904], [1.300501, 8.058686, 7.280244], [1.514512, -0.052818, 1.371444], [1.521099, 0.006752, 4.367904], [1.522242, -0.013602, 7.296504], [1.488555, -0.085574, 10.284173], [2.947839, 4.010826, 0.044987], [2.953424, 4.023785, 2.921253], [2.960225, 4.025649, 5.823872], [2.954246, 4.009741, 8.675494], [-0.06498, 7.862879, 2.907842], [-0.058758, 7.851049, 5.823872], [-0.056223, 7.890139, 8.73069], [1.37649, 1.829524, 1.427759], [1.377301, 1.873881, 4.367904], [1.375489, 1.847642, 7.290115], [1.486768, 10.06021, 1.430645], [1.480697, 10.052212, 4.367904], [1.480968, 10.054131, 7.282307], [1.48153, 10.058362, 10.227304], [4.347757, 1.050694, -0.026949], [4.361399, 1.07128, 2.903333], [4.361417, 1.082642, 5.823872], [4.35073, 1.053671, 8.744979], [-1.487183, 10.819088, 2.888667], [-1.487827, 10.809181, 5.823872], [-1.495038, 10.796123, 8.765699], [-0.02153, 4.872539, 1.440133], [-0.015688, 4.853231, 4.367904], [-0.016797, 4.867898, 7.287573], [2.896453, 7.037199, 1.438186], [2.904098, 7.037479, 4.367904], [2.902017, 7.036417, 7.285014], [2.914396, 7.134081, 10.18624], [0.129739, 1.772783, 11.695862], [0.133352, 1.700759, 14.673435], [0.133379, 1.745986, 17.666396], [2.727839, 1.868774, 11.698219], [2.716427, 1.838043, 14.673435], [2.723152, 1.854161, 17.660147], [2.788152, 2.02008, -0.019133], [0.075823, 6.009014, 11.669488], [0.10988, 6.065597, 14.673435], [0.07355, 6.014989, 17.692625], [2.860067, 6.155933, 11.72482], [2.877985, 6.17653, 14.673435], [2.856948, 6.152811, 17.632479], [2.831724, 5.947266, -0.051012], [0.088479, 9.87396, 11.676742], [0.094466, 9.885419, 14.673435], [0.087289, 9.873604, 17.6805], [2.691066, 10.023663, 11.700348], [2.68972, 10.014821, 14.673435], [2.685219, 10.032275, 17.660375], [2.694574, 10.037294, -0.031611], [4.28508, 0.039974, 10.201641], [4.277753, 0.019099, 13.177122], [4.275379, 0.016334, 16.167322], [4.276981, 0.041, 19.161026], [1.448142, 3.737161, 13.164047], [1.431247, 3.733743, 16.167322], [1.511895, 3.777915, 19.280541], [4.262193, 3.979552, 9.994983], [4.377289, 3.938654, 13.160264], [4.381359, 3.947038, 16.167322], [4.251505, 3.985385, 19.36027], [-1.203182, 7.99017, 13.178825], [-1.205162, 7.995172, 16.167322], [-1.241946, 7.94377, 19.158228], [1.294031, 8.102589, 10.219675], [1.29092, 8.148954, 13.180754], [1.296515, 8.153105, 16.167322], [1.295641, 8.116053, 19.154746], [-1.45786, 11.743257, 13.193654], [-1.458646, 11.726856, 16.167322], [-1.440768, 11.771684, 19.132533], [2.98221, 4.048008, 11.632891], [2.957136, 4.036182, 14.673435], [2.976564, 4.036975, 17.711017], [-0.050753, 7.921447, 11.679114], [-0.040671, 7.960462, 14.673435], [-0.054131, 7.930401, 17.678044], [-0.065033, 7.90225, -0.010859], [1.332301, 1.784404, 10.222009], [1.301446, 1.729135, 13.188563], [1.29331, 1.702451, 16.167322], [1.332545, 1.763746, 19.148102], [1.489279, 10.066236, 13.183204], [1.490793, 10.069649, 16.167322], [1.488676, 10.064079, 19.147602], [4.329437, 0.988425, 11.695847], [4.317387, 0.966297, 14.673435], [4.326955, 0.973945, 17.659726], [-1.498764, 10.789276, 11.715173], [-1.501552, 10.782545, 14.673435], [-1.500275, 10.78869, 17.661162], [-1.495207, 10.802236, -0.045878], [0.017461, 4.914985, 10.175957], [0.050853, 4.97319, 13.187031], [0.045787, 4.989192, 16.167322], [0.013992, 4.916667, 19.190855], [2.932942, 7.240872, 13.188002], [2.934628, 7.237497, 16.167322], [2.910301, 7.12811, 19.175977]]}}, "run_times": ["r²SCAN relaxation of a strained layer in the DFT code (20 atoms): 55 s on 16 vCPUs (AMD EPYC).", "r²SCAN bands and permittivity of a strained layer in the DFT code (20 atoms): 262 s on 16 vCPUs (AMD EPYC).", "r²SCAN, HSE06, dielectric-dependent hybrid and spin–orbit levels of a strained layer in the DFT code (20 atoms): 74 s on 16 vCPUs (AMD EPYC).", "r²SCAN relaxation of a strained layer in the DFT code (20 atoms): 37 s on 16 vCPUs (AMD EPYC).", "r²SCAN bands and permittivity of a strained layer in the DFT code (20 atoms): 96 s on 16 vCPUs (AMD EPYC).", "r²SCAN, HSE06, dielectric-dependent hybrid and spin–orbit levels of a strained layer in the DFT code (20 atoms): 104 s on 16 vCPUs (AMD EPYC).", "r²SCAN relaxation of the superlattice (140 atoms): 78 s on 16 vCPUs (AMD EPYC)."]}